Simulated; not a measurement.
{"formula": "MgPt5P", "space_group": "P4/mmm", "property": "plasma frequency and Fermi velocity", "method": {"name": "r²SCAN", "program": "The DFT code and BoltzTraP2 26.3.1", "known_error": "In our tests on 28 metals, its plasma frequencies missed the measured ones by 13% in the median and were mostly too high, most of all in the magnets Fe and FeSn, at 1.7 and 2.6 times the measured."}, "notes": ["BoltzTraP2 interpolated the bands from 450 irreducible k-points. The sums over the Fermi surface are at 300 K, without spin–orbit coupling. The plasma frequency is Drude's, unscreened. All electrons are taken to have one mean free path λ, which isn't calculated. Correlations that make electrons heavier are left out."], "values": {"plasma_frequency_eV": 4.38, "rms_fermi_velocity_1e5_m_per_s": 5.31, "resistivity_times_mean_free_path_1e-16_ohm_m2": 15.3, "lowest_plasma_frequency_eV": 4.27, "highest_plasma_frequency_eV": 4.44, "resistivity_times_mean_free_path_along_best_axis_1e-16_ohm_m2": 15.2, "resistivity_times_mean_free_path_along_worst_axis_1e-16_ohm_m2": 15.6}, "structure": {"cell": {"a": 3.909, "c": 6.96}, "sites": [["Mg", "1a", 0, 0, 0], ["Pt", "1c", 0.5, 0.5, 0], ["Pt", "4i", 0, 0.5, 0.2921], ["P", "1d", 0.5, 0.5, 0.5]], "relaxed_in": "r²SCAN", "starting_structure": "a calculated one from the Materials Project"}, "ground_state": {"method": "r²SCAN", "program": "dft", "energy_above_hull_meV_per_atom": 0, "magnetic_order": "none"}, "notes_on_the_results": {"notes": ["The plasma frequency is 4.44 eV in the ab plane and 4.27 along c, with a root mean square of 4.38.", "The resistivity times λ is 15.2 × 10⁻¹⁶ Ω m² in the ab plane and 15.6 along c, with a harmonic mean of 15.3."]}, "run_times": {"this_property": ["r²SCAN single point with band energies, 2 runs (7 atoms, 392 k-points): 14 s (bands at 84 k-points) and 21 s (bands at 192 k-points) on 4 vCPUs (Intel Xeon).", "r²SCAN single point with band energies, 3 runs (7 atoms, 392 k-points): from 5 s (bands at 320 k-points) to 15 s (bands at 450 k-points) on 16 vCPUs (AMD EPYC), summing to 26 s.", "BoltzTraP2, band interpolation and Boltzmann transport, 3 runs (7 atoms, 5 bands): from 7 s (84 irreducible k-points) to 9 s (450 irreducible k-points) on 4 vCPUs (AMD EPYC), summing to 24 s.", "Together these used 11 vCPU-minutes."]}}